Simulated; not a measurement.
{"formula": "LiTl2CuSe4", "space_group": "I-4", "property": "phonon spectrum", "method": {"name": "harmonic phonons by finite displacements in r²SCAN+rVV10", "program": "The DFT code for the forces and phonopy 4.13 for the interpolation, with our own scripts for the force constants and sums", "known_error": "In our tests on crystals that r²SCAN makes metals without moments, the entropy at 298 K was typically 2% from the measured one and at worst 13% too low (13 crystals), the highest optical frequency at Γ, without any longitudinal shift, typically 4% and at worst 14% (14), and the zone's boundary wasn't tested."}, "notes": ["The force constants are from frozen waves at 4 distinct wavevectors, on a superlattice that is at least 11 Å across.", "The electrons are smeared by 0.15 eV, which weakens any anomaly that comes from the Fermi surface.", "The sums over the modes are given whether or not the crystal survives to each temperature, and leave out anharmonicity, thermal expansion and the electrons' part.", "The k-points can move a metal's low modes far: in our tests a denser mesh raised one by half in one metal, and made a large imaginary one real in another.", "An instability that the Fermi surface causes between the calculated wavevectors could be missed, as could a weak one to a uniform strain.", "The Debye temperature is that of a Debye spectrum with the same mean frequency, and can lie far from the usual one, which rests on the sound waves.", "The dispersion's lines are in the reciprocal axes of the conventional cell, and run from Γ up to the wave that doubles the primitive cell. A point with * is interpolated, which is least sure for the lowest branches, and can make a real mode imaginary.", "Wavevectors q are in the reciprocal axes of the conventional cell.", "The vibrations are calculated without spin–orbit coupling, which can shift them with such heavy atoms.", "The remaining notes are on the crystal's structure and ground state.", "r²SCAN+rVV10 puts Cu's and Ag's filled d levels too high, so such a compound's gap is typically 0.6 to 1.1 eV too narrow, and can close."], "caution": "Some of these results are doubtful; see the notes after them.", "structure": {"cell": {"a": 5.884, "c": 12}, "sites": [["Li", "2a", 0, 0, 0], ["Tl", "2b", 0, 0, 0.5], ["Tl", "2c", 0, 0.5, 0.25], ["Cu", "2d", 0, 0.5, 0.75], ["Se", "8g", 0.2155, 0.2589, 0.871]], "relaxed_in": "r²SCAN+rVV10", "starting_structure": "a calculated one, made by putting other elements into a structure from the Materials Project or the Crystallography Open Database and relaxing it with the learned potential PET-OMat"}, "values": {"has_imaginary_modes": false, "highest_frequency_cm-1": 377, "optical_frequencies_at_gamma_cm-1": [43, 43, 53, 65, 66, 66, 138, 147, 147, 154, 159, 168, 168, 171, 171, 186, 186, 194, 342, 342, 373], "frequencies_at_zone_boundary_cm-1": {"q = (1/2, 1/2, 0)": [26, 29, 32, 33, 43, 48, 59, 69, 96, 129, 142, 145, 161, 164, 167, 170, 172, 180, 184, 187, 190, 341, 346, 375], "q = (1/2, 0, 1/2)": [28, 37, 41, 47, 52, 54, 65, 71, 80, 123, 137, 145, 158, 162, 168, 174, 177, 181, 188, 190, 193, 344, 347, 368], "q = (0, 0, 1)": [30, 30, 38, 38, 45, 49, 60, 60, 78, 115, 154, 154, 157, 168, 168, 169, 176, 185, 185, 187, 189, 344, 344, 377]}, "dispersion_cm-1": {"(ζ, 0, 0)": {"ζ = 0": [0, 0, 0, 43, 43, 53, 65, 66, 66, 138, 147, 147, 154, 159, 168, 168, 171, 171, 186, 186, 194, 342, 342, 373], "ζ = 1/4*": [21, 27, 36, 42, 49, 54, 57, 66, 73, 132, 141, 151, 156, 160, 166, 171, 173, 175, 186, 189, 194, 343, 344, 370], "ζ = 1/2*": [31, 38, 40, 44, 54, 56, 61, 72, 79, 127, 131, 150, 154, 163, 168, 174, 178, 181, 187, 191, 193, 344, 347, 368], "ζ = 3/4*": [33, 37, 40, 44, 46, 53, 59, 65, 82, 118, 140, 153, 156, 165, 168, 176, 177, 185, 185, 188, 190, 344, 346, 373], "ζ = 1": [30, 30, 38, 38, 45, 49, 60, 60, 78, 115, 154, 154, 157, 168, 168, 169, 176, 185, 185, 187, 189, 344, 344, 377]}, "(ζ, ζ, 0)": {"ζ = 0": [0, 0, 0, 43, 43, 53, 65, 66, 66, 138, 147, 147, 154, 159, 168, 168, 171, 171, 186, 186, 194, 342, 342, 373], "ζ = 1/8*": [15, 18, 30, 42, 46, 53, 58, 65, 73, 134, 144, 151, 155, 160, 167, 169, 171, 173, 186, 188, 194, 342, 343, 372], "ζ = 1/4*": [25, 31, 39, 43, 47, 53, 56, 65, 80, 130, 140, 152, 156, 163, 166, 169, 173, 176, 185, 190, 193, 343, 345, 370], "ζ = 3/8*": [27, 32, 37, 39, 46, 48, 57, 68, 91, 129, 141, 147, 159, 165, 167, 168, 174, 178, 185, 188, 191, 342, 346, 373], "ζ = 1/2": [26, 29, 32, 33, 43, 48, 59, 69, 96, 129, 142, 145, 161, 164, 167, 170, 172, 180, 184, 187, 190, 341, 346, 375]}, "(0, 0, ζ)": {"ζ = 0": [0, 0, 0, 43, 43, 53, 65, 66, 66, 138, 147, 147, 154, 159, 168, 168, 171, 171, 186, 186, 194, 342, 342, 373], "ζ = 1/4*": [11, 11, 22, 42, 42, 53, 64, 65, 65, 136, 148, 148, 154, 161, 168, 168, 168, 178, 186, 186, 193, 342, 342, 374], "ζ = 1/2*": [21, 21, 38, 41, 41, 54, 62, 62, 63, 129, 151, 151, 154, 164, 168, 168, 169, 184, 185, 185, 191, 343, 343, 375], "ζ = 3/4*": [28, 28, 39, 39, 44, 51, 61, 61, 72, 120, 153, 153, 156, 167, 168, 168, 174, 185, 185, 186, 189, 344, 344, 377], "ζ = 1": [30, 30, 38, 38, 45, 49, 60, 60, 78, 115, 154, 154, 157, 168, 168, 169, 176, 185, 185, 187, 189, 344, 344, 377]}}, "density_of_states": {"bin_width_cm-1": 20, "percent_of_modes": [0, 12, 14, 8, 3, 0, 7, 9, 19, 15, 0, 0, 0, 0, 0, 0, 0, 8, 4]}, "mean_frequency_cm-1": 146, "mean_frequency_by_element_cm-1": {"Li": 338, "Tl": 76, "Cu": 122, "Se": 139}, "debye_temperature_of_the_mean_frequency_K": 280, "widest_gap_cm-1": 147, "branch_groups": [{"branches": 9, "range_cm-1": [0, 99], "kinetic_energy_percent": {"Tl": 49, "Se": 36, "Cu": 15}}, {"branches": 12, "range_cm-1": [115, 194], "kinetic_energy_percent": {"Se": 72, "Cu": 14, "Tl": 14}}, {"branches": 2, "range_cm-1": [341, 347], "kinetic_energy_percent": {"Li": 94}}, {"branches": 1, "range_cm-1": [367, 377], "kinetic_energy_percent": {"Li": 94}}], "zero_point_energy_meV_per_atom": 27.2, "vibrational_free_energy_meV_per_atom": {"50 K": 26, "100 K": 19, "200 K": -7, "298 K": -44, "600 K": -201, "1000 K": -468}, "vibrational_entropy_J_per_K_mol_atoms": {"50 K": 8.0, "100 K": 17.6, "200 K": 31.5, "298 K": 40.7, "600 K": 57.6, "1000 K": 70.2}, "isochoric_heat_capacity_J_per_K_mol_atoms": {"50 K": 10.4, "100 K": 17.3, "200 K": 22.2, "298 K": 23.6, "600 K": 24.6, "1000 K": 24.8}, "isochoric_specific_heat_at_298_K_J_per_g_K": 0.237, "mean_on_site_force_constant_N_per_m": {"Li": 48, "Tl": 108, "Cu": 69, "Se": 106}, "rms_displacement_along_one_axis_at_298_K_Å": {"Li": 0.156, "Tl": 0.138, "Cu": 0.146, "Se": 0.126}, "rms_displacement_along_one_axis_at_0_K_Å": {"Li": 0.092, "Tl": 0.041, "Cu": 0.055, "Se": 0.046}, "rms_displacement_by_axis_at_298_K_Å": {"Li": {"c": 0.154, "perpendicular to c": 0.157}, "Tl": {"c": 0.136, "perpendicular to c": 0.138}, "Cu": {"c": 0.145, "perpendicular to c": 0.146}, "Se": {"c": 0.126, "perpendicular to c": 0.126}}}, "ground_state": {"method": "r²SCAN+rVV10", "program": "dft", "energy_above_hull_meV_per_atom": 9, "magnetic_order": "none"}, "notes_on_the_results": {"notes": ["The zone's boundary is listed only where a wave doubles the cell. The softest mode there has 70% of its kinetic energy on Tl and 26% on Se. Tl moves furthest.", "It's calculated as a metal, without LO–TO splitting, so if the real crystal has a gap, the top of each band of modes may be too low."]}, "run_times": {"this_property": ["r²SCAN+rVV10 single point, 59 runs: from 27 s (8 atoms, 576 k-points) to 2.3 min (16 atoms, 288 k-points) on 16 vCPUs, summing to 87 min.", "phonopy, phonon spectrum and thermal properties from given force constants (8 atoms): 1 s on 4 vCPUs (Intel Xeon).", "phonopy, phonon density of states from given force constants (8 atoms): 1 s on 4 vCPUs (Intel Xeon).", "phonopy, phonon dispersion from given force constants (8 atoms): 1 s on 4 vCPUs (Intel Xeon).", "Together these used 23 vCPU-hours."]}}